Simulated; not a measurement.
{"property": "binding of a point defect to a dislocation", "host": "C", "host_structure": "diamond-cubic", "dislocation": "90° Shockley partial", "burgers_vector": "1/6⟨112⟩, 1.45 Å long", "line": "⟨110⟩", "glide_plane": "{111}", "form": "glide set, with the double-period reconstruction", "defect": "Ti in place of C", "series": ["Substitutes for C, and its vacancy, at the 90° Shockley partial (double period) in diamond, by defect", "Ti in place of C at the dislocations of diamond, by dislocation", "Substitutional Ti at the 90° Shockley partial (double period) in diamond-cubic elements, by host"], "definition": "The defect's energy in the perfect crystal less that at its best place found at the core, each over the same cell without it, so that a positive value means attraction. The defect is defined by the atoms added and removed, and may take any shape. The main value has the Fermi level at the middle of each method's own gap, and on each side the charge that HSE06 makes stable there, among those found. The cores' own bands keep their filling.", "cell": "A periodic cell of 576 atoms, 10.1 Å long along the line, has two straight dislocations of opposite sign, joined by a ribbon of intrinsic stacking fault. Each lies 12 Å from the nearest other, and the cell was strained to cancel its mean stress, except along the line. One dislocation takes the defect.", "method": "Plane-wave PAW DFT in our DFT code, at 0 K, with no vibrations or spin–orbit coupling. Every run has a cutoff of 330 eV (the middle of its fade, and below the program's default for many elements) and Gaussian smearing of 0.01 eV. r²SCAN relaxed the structures, at its own lattice. The values in HSE06 and a dielectric-dependent r²SCAN hybrid (17.3% exact exchange, which is 1/ε∞ in r²SCAN) are single points on those. Each supercell's energy follows our DFT code's search for lower electronic states, magnetic ones included. The reference is a perfect supercell of 576 atoms with the same length along the line. Forces are under 0.02 eV/Å, at the k-point (¼, ¼, ¼). Charged cells have Kumagai and Oba's correction, with r²SCAN's static permittivity (a mean of 5.8), and the two cells are aligned by the potential at the atoms farthest from the cores. A charge counts only where our own test finds its carriers bound to the defect, and not spread through the cell or along a core. A carrier that only a hybrid's own relaxation would trap is missed.", "search": "At the core the learned potential PET-MAD made 79 relaxations, from unlike sites and from random leaps. At each charge of the main search another learned potential relaxed 59 starts. DFT relaxed 21 structures: the lowest of those and some sites picked for their strain or bonding, and at other charges its own lowest. The perfect crystal was searched likewise, with 7 in DFT.", "known_errors": "This kind of calculation missed its small check against measurements. In Si, r²SCAN binds neutral O 44% and neutral B 90% more strongly than measured, and neutral Au 53% more weakly, though measurements average over sites. A weaker check of sites, mostly against images of nitride alloys, passed with 9 of 10: in eight cases in GaN, AlN and diamond (four from one experiment) r²SCAN puts the solute on the observed side of the core, as its size alone would, and in GaN it picks the dislocation that gathers more Al, but not the one that gathers more Mg. Binding energies in other hosts, and the charge levels, are unchecked. In 15 repeats, a cell with 1.8 times the atoms changed r²SCAN's binding by 0.025 eV (3%) on average, and by up to 0.08 eV (20%) for a charged dopant in GaAs. In 5, a longer line changed it by 0.016 eV (1%) on average. In 29 random cases, two searches from different seeds, one twice as wide and neither with exchanges of atoms, gave main values within 0.05 eV in 25. For a vacancy and an interstitial in SiC they differed by 0.6 and 0.7 eV (19 and 66%). In 6 cases the energy at some charge differed by over 0.1 eV, so the other charges and the levels are less sure. On 67 bindings in 14 semiconductors, r²SCAN in VASP differed by 0.024 eV (2%) on average, and at most by 0.18 eV (43%), for Cu in InP. That leaves out five in which VASP ended in another spin state, and those in which it gave no value. In 58 tests of r²SCAN, PBEsol and RPBE on small cells, these settings gave forces within 0.5% of those at 600 eV with the default cores.", "doubts": ["Some of these results are doubtful; see the notes after them."], "charge": {"at_the_core": -1, "in_the_perfect_crystal": 0}, "binding_energy_eV": {"r²SCAN": 4.62, "HSE06": 4.45, "dielectric-dependent r²SCAN hybrid": 4.71}, "by_charge": {"+1": {"r²SCAN at the core": "8 C at 1.95–2.36 Å, 1.0 μB", "r²SCAN in the perfect crystal": "7 C at 1.80–2.21 Å, 1.0 μB, and metastable, as freeing carriers to a band gains 0.15 eV"}, "0": {"r²SCAN at the core": "6 C at 1.90–2.36 Å, 0.0 μB", "r²SCAN in the perfect crystal": "7 C at 1.80–2.19 Å, 0.0 μB", "binding_eV": {"r²SCAN": 4.12, "HSE06": 4.0}}, "−1": {"r²SCAN at the core": "6 C at 1.91–2.36 Å, 1.0 μB", "r²SCAN in the perfect crystal": "4 C at 1.85 Å, 1.0 μB", "binding_eV": {"r²SCAN": 6.16, "HSE06": 6.01}}, "−2": {"r²SCAN at the core": "7 C at 1.92–2.35 Å, 0.0 μB", "r²SCAN in the perfect crystal": "4 C at 1.85 Å, 2.0 μB, and metastable, as freeing carriers to a band gains 0.53 eV"}}, "charge_levels": {"about": "Transitions between the charges that count, in eV above the perfect crystal's valence edge, so with no shallow, hydrogen-like ones. HSE06 has only the charges that r²SCAN makes stable, or nearly so, in or near its gap, at the core or in the crystal. The core's are given only within the window in which the clean core stays neutral, as judged by the clean array's bands and by opening a bond to trap two carriers.", "r²SCAN": {"crystal's_gap": 4.38, "in_the_perfect_crystal": {"0/−1": 3.73}, "window": [0.01, 3.88], "at_the_core": {"0/−1": 1.69}, "binding_eV_with_the_Fermi_level_at_the_window's_ends": [4.12, 6.19]}, "HSE06": {"crystal's_gap": 5.29, "in_the_perfect_crystal": {"0/−1": 4.2}, "window": [0.01, 4.81], "at_the_core": {"+1/0": 0.27, "0/−1": 2.2, "−1/−2": 4.44}, "binding_eV_with_the_Fermi_level_at_the_window's_ends": [4.26, 6.38]}}, "structures_in_r²SCAN": {"about": "Of the main states. Atoms are given in Å from the guest, with z along the line, and at the core y normal to {111}. The crystal's nearest neighbours are 1.54 Å apart. A Löwdin charge depends on its basis, and suits only a comparison of the two places.", "clean_core": {"period_ang": 5.03, "in_5.03_ang_of_line": {"rings_of_3_4_5_or_7_atoms": {"5": 4, "7": 8}, "atoms_without_their_four_usual_neighbours": {}}, "shortest_and_longest_bonds_ang": {"C–C": [1.48, 1.71]}, "least_and_greatest_bond_angle_deg": [94, 133]}, "at_the_core": {"ang_from_the_core's_middle": 0.2, "side": "level with its middle", "clean_site's_Voronoi_volume_percent_over_the_crystal's": 3.4, "clean_site's_neighbours": {"C": 4}, "electron's_potential_energy_at_the_clean_site_over_the_far_atoms'_eV": -0.09, "nearest_atoms": "6 C at 1.91–2.36 Å", "ang_off_its_site": 0.51, "host_atoms_that_moved_over_0.3_bonds": 2, "Lowdin_charge_e": 1.04, "moment_added_to_the_cell_muB": 1.0, "guest's_Hirshfeld_moment_muB": 0.09, "charge_correction_eV": 0.19, "atoms": ["Ti 0.00 0.00 0.00", "C 0.06 1.91 -0.06", "C -0.51 -0.51 -1.81", "C -0.49 -0.51 1.83", "C 2.00 -0.42 -0.08", "C -2.04 -0.48 -0.04", "C -0.10 -1.94 1.34", "C -0.10 -1.94 -1.39", "C 0.64 -2.38 -0.04", "C -0.71 2.20 1.23", "C -0.72 2.22 -1.32", "C 0.49 0.15 2.66", "C 0.44 0.16 -2.67"]}, "in_the_perfect_crystal": {"nearest_atoms": "7 C at 1.80–2.19 Å", "ang_off_its_site": 0.5, "host_atoms_that_moved_over_0.3_bonds": 0, "Lowdin_charge_e": 0.89, "moment_added_to_the_cell_muB": 0.0, "relaxation_volume_from_the_cell's_pressure_ang3": 11.4, "atoms": ["Ti 0.00 0.00 0.00", "C 1.17 -0.83 1.08", "C -1.52 -0.83 -0.48", "C 0.28 1.71 -0.48", "C 0.98 -0.69 -1.69", "C 0.28 -0.20 2.16", "C -2.02 -0.20 0.84", "C -0.49 1.97 0.84", "C 0.26 1.38 2.10", "C -1.22 -0.71 2.10", "C -1.96 1.38 0.83", "C 1.72 1.97 -0.42", "C 2.49 -0.18 0.90", "C -1.28 -2.28 -0.42", "C 1.00 -2.28 0.90", "C -2.02 -0.18 -1.71", "C -0.50 1.97 -1.71"]}}, "notes_on_the_results": {"doubts": ["Atoms over two bonds from the defect moved by up to 0.6 Å, so the core has shifted or been rebuilt, and the value holds for one defect in each 10 Å of line."]}, "run_times": ["r²SCAN relaxation of the host alone in the dipole's cell, with a search for lower electronic states, in our DFT code (576 atoms): 310 s on 8 vCPUs (AMD EPYC).", "a search of a defect's sites and shapes, with the learned potential PET-MAD, 2 runs (576 atoms): 318 to 747 s each on 16 vCPUs (AMD EPYC, Intel Xeon).", "r²SCAN relaxation of the defect in the dipole's cell, with a search for lower electronic states, in our DFT code, 21 runs (576 atoms): 18 to 32 s each on one H100.", "relaxations with a learned potential, and not DFT, 10 runs (576 atoms): 6 to 23 s each on one shared H100.", "r²SCAN relaxation of the host after the guest has left, in the dipole's cell, with a search for lower electronic states, in our DFT code, 8 runs (576 atoms): 14 to 22 s each on one H100.", "HSE06 single point of the defect in the dipole's cell, with a search for lower electronic states, in our DFT code, 4 runs (576 atoms): 26 to 35 s each on one H100.", "HSE06 single point of the host alone in the dipole's cell, with a search for lower electronic states, in our DFT code (576 atoms): 22 s on one H200.", "r²SCAN relaxation of carriers that the clean core traps, in the dipole's cell, with a search for lower electronic states, in our DFT code, 2 runs (576 atoms): 314 to 429 s each on 8 vCPUs (AMD EPYC).", "dielectric-dependent r²SCAN hybrid single point of the defect in the dipole's cell, with a search for lower electronic states, in our DFT code (576 atoms): 37 s on one H100.", "dielectric-dependent r²SCAN hybrid single point of the host alone in the dipole's cell, with a search for lower electronic states, in our DFT code (576 atoms): 29 s on one H100.", "r²SCAN relaxation of the host alone in the perfect supercell, with a search for lower electronic states, in our DFT code (576 atoms): 261 s on 8 vCPUs (AMD EPYC).", "r²SCAN relaxation of the defect in the perfect supercell, with a search for lower electronic states, in our DFT code, 7 runs (576 atoms): 18 to 31 s each on one H100.", "HSE06 single point of the defect in the perfect supercell, with a search for lower electronic states, in our DFT code, 4 runs (576 atoms): 24 to 104 s each on one H100.", "HSE06 single point of the host alone in the perfect supercell, with a search for lower electronic states, in our DFT code (576 atoms): 25 s on one H200.", "dielectric-dependent r²SCAN hybrid single point of the defect in the perfect supercell, with a search for lower electronic states, in our DFT code (576 atoms): 31 s on one H100.", "dielectric-dependent r²SCAN hybrid single point of the host alone in the perfect supercell, with a search for lower electronic states, in our DFT code (576 atoms): 42 s on one H200."]}